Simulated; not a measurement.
{"formula": "Sb4SiTe7", "space_group": "P-3m1", "property": "surface energy and band edges", "of": {"face": "(0 0 0 1)", "terminations": ["Te, with Sb at 1.72 Å, Te at 3.71 Å and Sb at 5.70 Å beneath it as cut", "Te, with Sb at 1.72 Å, Te at 3.74 Å and Si at 5.33 Å beneath it as cut"]}, "method": {"name": "r²SCAN+rVV10 on a slab, with HSE06 for the band edges that are marked so", "program": "dft", "known_error": "In our tests on ten faces, ionisation energies were on average 0.4 eV off in HSE06 and 0.8 in r²SCAN, and up to 1.1 and 1.7 too low (MgO), and seven faces' affinities 0.3 and 0.4 eV off on average, and up to 0.9 and 1.2; the surface energy is untested."}, "notes": ["Layers, chains or molecules can stay where the learned potential left them, with forces under the limit, so the outer atoms' moves are unsure.", "The cut breaks no bond between nearest neighbours.", "The slab's two sides differ, so its energy and stress are their means, and any pair of numbers is in the order of the terminations.", "The slab is bare and stoichiometric. A learned potential (PET-OMat) chose its cut and starting positions, from which r²SCAN+rVV10 relaxed it, with its middle held. A reconstruction may have been missed.", "The remaining notes are on the crystal's structure and ground state.", "Without spin–orbit coupling, a narrow gap in r²SCAN+rVV10 of a compound of Sb, Te, Hg or Tl can be too wide as well as too narrow.", "With spin–orbit coupling a gap in r²SCAN+rVV10 is usually too narrow, so it needn't be nearer the real one than the gap without."], "caution": "Some of these results are doubtful; see the notes after them.", "structure": {"cell": {"a": 4.247, "c": 24.018}, "sites": [["Sb", "2d", "1/3", "2/3", 0.1505], ["Sb", "2d", "1/3", "2/3", 0.417], ["Si", "1a", 0, 0, 0], ["Te", "1b", 0, 0, 0.5], ["Te", "2c", 0, 0, 0.222], ["Te", "2d", "1/3", "2/3", 0.6544], ["Te", "2d", "1/3", "2/3", 0.9339]], "relaxed_in": "r²SCAN+rVV10", "starting_structure": "a calculated one from the Alexandria database", "slab": {"atoms": 24, "thickness_A": 48.0, "surface_cell": {"a": 4.25, "b": 4.25, "gamma": 120.0}}}, "values": {"mean_surface_energy_J_per_m2": 0.17, "cleavage_energy_meV_per_A2": 20.6, "ionisation_energy_eV": [4.52, 4.46], "electron_affinity_eV": [4.27, 4.22], "ionisation_energy_hse06_eV": [4.59, 4.54], "electron_affinity_hse06_eV": [4.13, 4.08], "mean_tensile_surface_stress_averaged_over_directions_N_per_m": 0.3, "outer_atoms_move_out_from_slab_middle_A": [{"Te": 0.06}, {"Te": 0.0}]}, "ground_state": {"method": "r²SCAN+rVV10", "program": "dft", "energy_above_hull_meV_per_atom": 62, "magnetic_order": "none"}, "notes_on_the_results": {"notes": ["The values leave out spin–orbit coupling, which takes the crystal's gap from 0.24 to 0.00 eV, and can move both band edges. If it inverts the bands, the real face may have states that cross the gap."]}, "run_times": {"this_property": ["The learned potential PET-OMat, first guess at the structure, which DFT may not use (12 atoms): 10 s on 4 vCPUs (AMD EPYC).", "The learned potential PET-OMat, screening and relaxations of candidate slabs (at most 128 atoms, 14 faces): 5.0 min on 16 vCPUs (AMD EPYC).", "r²SCAN+rVV10 single point, 2 runs (24 atoms, 49 k-points, cell with vacuum): 12 to 15 s each on 16 vCPUs (AMD EPYC).", "r²SCAN+rVV10 single point, 3 runs (12 atoms): from 12 s (98 k-points) to 18 s (49 k-points, cell with vacuum) on 4 vCPUs (AMD EPYC), summing to 42 s.", "r²SCAN+rVV10 relaxation in a fixed cell, 2 runs (36 k-points, cell with vacuum): 11 s (12 atoms, 4 steps) and 26 s (24 atoms, 5 steps) on 16 vCPUs (AMD EPYC).", "r²SCAN+rVV10 single point with band energies (24 atoms, 49 k-points, bands at 16 k-points, cell with vacuum): 27 s on 16 vCPUs (AMD EPYC).", "r²SCAN+rVV10 single point with band energies (12 atoms, 98 k-points, bands at 1 k-point): 13 s on 4 vCPUs (AMD EPYC).", "HSE06 single point with band energies, 4 runs (12 atoms, 98 k-points): from 48 s to 2.4 min (both of those: bands at 5 k-points) on 16 vCPUs (AMD EPYC), summing to 5.8 min.", "HSE06 single point (12 atoms, 16 k-points, cell with vacuum): 25 s on 16 vCPUs (AMD EPYC).", "Together these used 3.5 vCPU-hours."]}}